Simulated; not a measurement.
{"formula": "Hf2Pt2InSb", "space_group": "I-42d", "property": "Seebeck coefficient against doping and temperature", "of": {"carriers": "holes"}, "method": {"name": "Boltzmann equation at a constant relaxation time, on HSE06's bands with spin–orbit coupling, as our own script fitted them to its levels and r²SCAN's", "program": "The DFT code and BoltzTraP2 26.3.1", "known_error": "In our tests on 16 doped crystals with gaps under 1 eV in r²SCAN, it missed 66 measured coefficients by 20 μV/K in the median, and nine in ten by under 70."}, "notes": ["BoltzTraP2 interpolated the bands from 213 k-points that symmetry leaves distinct, and misses further points near the edges by about 2 meV.", "In an intermetallic compound of a transition metal, HSE06 can make the gap far too wide.", "Each mass is that of one parabolic band with as many holes and the same conductivity or Seebeck coefficient. Those are of the holes alone, and count the undoped crystal's own among them.", "The values without an axis are for grains of all orientations side by side.", "While one sign of carrier conducts, the coefficient depends on how the relaxation time changes with energy, and not on its length. The second set of values has scattering in proportion to the density of states, which in doped crystals missed measurements by more, nearly always falling short, and sometimes had the wrong sign.", "The highest power factor is sought among the dopings of 10¹⁷ to 10²¹ per cm³ that give the coefficient the carriers' own sign, and leave the Fermi level within 0.5 eV of the gap.", "Doping only moves the Fermi level in the static crystal's bands, which is crude at 10²¹ per cm³. Phonon drag and polarons are left out, and whether the crystal can be so doped or so heated isn't calculated.", "The remaining notes are on the crystal's structure and ground state.", "In an intermetallic compound, boride, carbide or silicide of a transition metal, the gap in r²SCAN can be too wide as well as too narrow."], "caution": "Some of these results are doubtful; see the notes after them.", "values": {"net_doping_per_cm3": [1e+18, 1e+19, 1e+20, 1e+21], "seebeck_coefficient_microvolt_per_K": {"300 K": [526, 329, 149, 41], "600 K": [618, 420, 229, 78], "900 K": [603, 473, 279, 109]}, "seebeck_coefficient_with_scattering_by_density_of_states_microvolt_per_K": {"300 K": [474, 278, 105, 12], "600 K": [561, 363, 174, 29], "900 K": [562, 412, 219, 49]}, "seebeck_coefficient_by_axis_microvolt_per_K": {"a": {"300 K": [525, 329, 149, 42], "600 K": [619, 421, 230, 80], "900 K": [606, 475, 281, 111]}, "c": {"300 K": [526, 330, 148, 38], "600 K": [616, 419, 227, 75], "900 K": [596, 470, 276, 105]}}, "conductivity_over_relaxation_time_1e18_per_ohm_m_s": {"300 K": [0.036, 0.36, 3.6, 29], "600 K": [0.034, 0.34, 3.3, 27], "900 K": [0.033, 0.31, 3.0, 25]}, "conductivity_over_relaxation_time_by_axis_1e18_per_ohm_m_s": {"a": {"300 K": [0.037, 0.37, 3.6, 30], "600 K": [0.035, 0.35, 3.4, 28], "900 K": [0.034, 0.31, 3.1, 26]}, "c": {"300 K": [0.035, 0.35, 3.4, 27], "600 K": [0.032, 0.32, 3.2, 25], "900 K": [0.031, 0.29, 2.8, 23]}}, "undoped_seebeck_coefficient_microvolt_per_K": {"600 K": -30, "900 K": -52}, "undoped_seebeck_coefficient_with_scattering_by_density_of_states_microvolt_per_K": {"600 K": 167, "900 K": 70}, "undoped_seebeck_coefficient_by_axis_microvolt_per_K": {"a": {"600 K": -2, "900 K": -43}, "c": {"600 K": -86, "900 K": -73}}, "undoped_conductivity_over_relaxation_time_1e18_per_ohm_m_s": {"600 K": 0.0002, "900 K": 0.013}, "undoped_conductivity_over_relaxation_time_by_axis_1e18_per_ohm_m_s": {"a": {"600 K": 0.0002, "900 K": 0.013}, "c": {"600 K": 0.0002, "900 K": 0.013}}, "undoped_carriers_of_each_sign_per_cm3": {"600 K": 2900000000000000.0, "900 K": 2e+17}, "fermi_level_below_the_valence_band_top_eV": {"300 K": [-0.09, -0.03, 0.05, 0.25], "600 K": [-0.24, -0.12, 0.01, 0.23], "900 K": [-0.42, -0.24, -0.05, 0.2]}, "conductivity_mass_in_electron_masses": {"300 K": [0.78, 0.78, 0.79, 0.97], "600 K": [0.83, 0.83, 0.85, 1.0], "900 K": [0.92, 0.92, 0.94, 1.1]}, "seebeck_mass_in_electron_masses": {"300 K": [1.3, 1.3, 1.3, 1.4], "600 K": [1.3, 1.3, 1.3, 1.4], "900 K": [1.3, 1.3, 1.3, 1.3]}, "highest_power_factor_over_relaxation_time_1e10_W_per_m_K2_s": {"300 K": 7.9, "600 K": 21, "900 K": 33}, "doping_at_that_power_factor_per_cm3": {"300 K": 1e+20, "600 K": 3e+20, "900 K": 5e+20}, "seebeck_coefficient_at_that_power_factor_microvolt_per_K": {"300 K": 136, "600 K": 144, "900 K": 157}, "gap_of_these_bands_eV": 1.1}, "structure": {"cell": {"a": 6.342, "c": 12.727}, "sites": [["Hf", "8c", 0, 0, 0.2451], ["Pt", "8d", 0.2553, 0.25, 0.125], ["In", "4a", 0, 0, 0], ["Sb", "4b", 0, 0, 0.5]], "relaxed_in": "r²SCAN", "starting_structure": "a calculated one from the Open Quantum Materials Database"}, "ground_state": {"method": "r²SCAN", "program": "dft", "energy_above_hull_meV_per_atom": 0, "magnetic_order": "none"}, "notes_on_the_results": {"notes": ["The bands are r²SCAN's, corrected by a fit to HSE06's own levels at 35 k-points. Near the edges the fit misses a point that is left out of it by about 2 meV, on average.", "The bands have a gap of 1.10 eV, against a gap of 0.92 eV in r²SCAN with spin–orbit coupling.", "Within 0.3 eV of their top, the valence bands have maxima at Γ (one valley) and at Γ (one valley, 0.02 eV lower).", "The undoped crystal's own electrons and holes change the coefficient by 10 μV/K or more up to 10¹⁸ per cm³ at 900 K, and the second set's often at heavier doping and lower temperature too. Those values hang on the gap, and on giving electrons and holes the same relaxation time.", "The undoped values hang on the gap, and the coefficient above all on the assumption that electrons and holes have the same relaxation time. At 600 and 900 K the two sets disagree even in its sign, so the bands alone don't settle it. At 600 K they hold only for a perfect crystal, since a real one's defects can outnumber so few carriers. At 600 K the coefficient can be tens of μV/K off, since the sums count no state over 18 kT from the Fermi level. At 300 K the gap is too wide for the sums to give them."]}, "run_times": {"this_property": ["r²SCAN+SOC single point with band energies, 5 runs (12 atoms, 36 k-points): from 41 s (bands at 20 k-points) to 83 s (bands at 43 k-points) on 16 vCPUs (Intel Xeon), summing to 5.3 min.", "r²SCAN+SOC single point with band energies, 3 runs (12 atoms, 36 k-points, bands at 5 k-points): 63 to 97 s each on 4 vCPUs (Intel Xeon), summing to 4.1 min.", "Gaussian-process model of a hybrid's correction to the bands, 3 runs: 1 to 2 s each on 4 vCPUs (AMD EPYC), summing to 5 s.", "HSE06+SOC single point with band energies, 5 runs (12 atoms, 16 k-points, bands at 6 k-points, light settings): 2.0 to 3.6 min each on 32 vCPUs (Intel Xeon), summing to 13 min.", "BoltzTraP2, band interpolation and Boltzmann transport (12 atoms, 22 bands, 213 irreducible k-points): 7 s on 4 vCPUs (AMD EPYC).", "BoltzTraP2, band interpolation and search for valleys (12 atoms, 22 bands, 213 irreducible k-points): 4 s on 4 vCPUs (AMD EPYC).", "Together these used 8.5 vCPU-hours."]}}